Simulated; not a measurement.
{"step": "CCCCC* → CCCC* + C*", "face": "Mo₃Si(110)", "about": "Part of a survey of atoms and small clusters of C, B, Si and P, some with N or O, which a precursor or co-reactant might leave in the thermal atomic layer deposition of Mo3Si on itself. The slab was cut from the crystal at rev-vdW-DF2's lattice (a = 4.891 Å), and is 6.7 Å thick, with its lowest 44% of atoms held and Si outermost. In rev-vdW-DF2 it had the lowest surface energy of 15 endings of 5 low-index faces that aren't polar, each in its smallest cell, at chemical potentials midway between those of the film's equilibria with its two neighbouring solids. In rev-vdW-DF2's tests of this slab with Cl, CO and an adatom, a finer k-mesh than the energies' moved an energy of adsorption by up to 0.008 eV (0.5%), a wider cell (where the site was the same) by 0.005 eV (0.3%), and more held layers by 0.05 eV (3.1%), where the percentages are of those energies' mean size.", "method": "Plane-wave PAW DFT in our DFT code. rev-vdW-DF2 made the structures and vibrations, from starts that learned potentials proposed, and r²SCAN+rVV10, optB88-vdW and RPBE are single points on those structures. optB88-vdW is close kin to rev-vdW-DF2, so their agreement shows little, and RPBE has no dispersion, so it binds large fragments too weakly. A star marks what is adsorbed. Each fragment is alone in its cell on a clean face, where a film that grows is crowded and rough. Energies are electronic, with no zero-point energy unless they say so. The slab is Mo48Si24, with its lowest 32 atoms held, in a cell of 1.35 nm² by 22.5 Å, with a dipole correction. Its k-mesh is 2×2 shifted for structures and 3×3 shifted for energies, which are extrapolated from a Gaussian smearing of 0.2 eV. Each energy had a search for lower electronic states. rev-vdW-DF2's also tested for a magnet, and the other methods have spin only where it found one. Wavenumbers are with the slab held still, so by the reduced mass the stretch of a bond to one of its atoms is too low, by up to about half where that atom is much the lighter. Reactants and products are each at their lowest found, and apart, from runs that aren't among those timed here. Atoms count as bonded within 1.22 times the sum of their covalent radii plus 0.1 Å, and hollows of different stacking aren't told apart.", "search": "The learned potential PET-MAD began 18 scans and 40 guesses with the bonds half made, and refined the lowest, which it also tried at 24 other places. Another learned potential climbed from 32 copies of the lowest tops. A second search began from a low pose of CCCCC* that DFT had relaxed. DFT tried 4 of the lowest paths, and a lower one may exist. Moves between sites and conformers are taken to be faster than the step. One calculator jumped between all these structures, which is the likely cause of any warning on its trajectory's energy.", "known_errors": ["Against 15 barriers of small molecules on Ru, Rh, Ir and NiAl, derived from measurements (three are those of functionals that match molecular beams, one of them RPBE), the mean absolute error was 0.41 eV (46% of the mean size) in rev-vdW-DF2, 0.50 (55%) in r²SCAN+rVV10, 0.35 (39%) in optB88-vdW and 0.16 (18%) in RPBE. On average rev-vdW-DF2 put the 7 from the gas 0.56 eV (77%) too low, the 5 splittings on the surface 0.29 eV (31%) too low and the 3 recombinations 0.28 eV (22%) too high. In rev-vdW-DF2, 29 differences between them of over 0.2 eV (0.87 on average) were 58% off, and 86% had the right sign. So rev-vdW-DF2 missed our pass mark (0.2 eV and 25%, with differences under 50% off and 85% right in sign). RPBE met it. Trends between faces are barely tested. No measured case had a halogen, a precursor or a large ligand, or was on Mo or a silicide.", "No measured case had B, Si, P, a bare cluster or a C–C scission, and the error in an energy of formation grows with each atom.", "A random 162 steps were searched again on PET-MAD alone, about three times as hard and from another seed. In rev-vdW-DF2 its top was over 0.1 eV lower (about 14% of a typical barrier) in 24, and that much higher in 11. Only 10 of the lower ones were converged saddles that lead to the products, and those were at most 0.5 eV lower.", "As a test of the program alone, VASP made r²SCAN+rVV10 single points on the same structures for 1099 steps of smaller fragments without spin. Its barriers differed from our DFT code's by a mean 0.004 eV (0.6% of their mean size), and by at most 0.03."], "outcome": "The top is a saddle that was converged on DFT's forces, with a negative curvature along its mode. DFT relaxations from its two sides gave the structures before and after it. Those could stop at 0.05 eV/Å, so either may be a shelf and no true minimum.", "top_above_the_reactants_eV": {"rev-vdW-DF2": 1.39, "r²SCAN+rVV10": 1.58, "optB88-vdW": 1.45, "RPBE": 1.39, "range": "0.19 eV, 13% of their mean size (0.19 eV without RPBE)"}, "reaction_energy_eV": {"rev-vdW-DF2": 0.97, "r²SCAN+rVV10": 1.08, "optB88-vdW": 1.01, "RPBE": 0.96, "range": "0.12 eV, 12% of their mean size (0.11 eV without RPBE)", "signs": "agree"}, "rates": {"about": "By transition-state theory, at kT/h over the highest in free energy of the top and the two sides, with no tunnelling, diffusion or count of equivalent paths. Where two fragments meet, a constant is per site, and is to be multiplied by both coverages. The adsorbate's atoms vibrate harmonically on a rigid slab, with imaginary modes and those under 50 cm⁻¹ raised to that, which understates the entropy of what is loosely bound.", "°C": [200, 300, 400], "forward": {"rev-vdW-DF2_zero_point_change_to_the_top_eV": -0.08, "rev-vdW-DF2_prefactor_over_the_top_at_300_°C_per_s": "6.3e+12", "log10_rate_constant_per_s": {"rev-vdW-DF2": [-1.2, 1.3, 3.0], "r²SCAN+rVV10": [-3.2, -0.4, 1.6], "optB88-vdW": [-1.8, 0.8, 2.6], "RPBE": [-1.2, 1.3, 3.0], "range": [2.0, 1.7, 1.4], "range_without_RPBE": [2.0, 1.7, 1.4]}}, "backward": {"rev-vdW-DF2_zero_point_change_to_the_top_eV": -0.03, "rev-vdW-DF2_prefactor_over_the_top_at_300_°C_per_s": "5.6e+12", "log10_rate_constant_per_s": {"rev-vdW-DF2": [8.5, 9.3, 9.8], "r²SCAN+rVV10": [7.6, 8.6, 9.2], "optB88-vdW": [8.3, 9.1, 9.7], "RPBE": [8.4, 9.2, 9.8], "range": [0.9, 0.7, 0.6], "range_without_RPBE": [0.9, 0.7, 0.6]}}}, "in_rev-vdW-DF2": {"apart": {"CCCCC*": "C to 2 Mo and 1 Si (×3); C to 1 Mo and 1 Si; C to 3 Mo", "C*": "C to 3 Mo and 1 Si", "CCCC*": "C to 3 Mo; C to 1 Mo and 1 Si; C to 2 Mo and 1 Si (×2)"}, "along_the_path": {"before": {"eV_against_the_top_on_the_structures_mesh": -0.45, "parting_C4–C5_Å": 1.51, "bonded": "C to 2 Mo and 1 Si (×2); C to 1 Mo and 1 Si; C to 3 Mo; C to 3 Mo and 1 Si"}, "top": {"eV_against_the_top_on_the_structures_mesh": 0.0, "parting_C4–C5_Å": 2.1, "bonded": "C to 2 Mo and 1 Si (×2); C to 1 Mo and 1 Si; C to 3 Mo; C to 3 Mo and 1 Si"}, "after": {"eV_against_the_top_on_the_structures_mesh": -0.27, "parting_C4–C5_Å": 2.89, "bonded": "C to 2 Mo and 1 Si (×2); C to 1 Mo and 1 Si; C to 3 Mo; C to 3 Mo and 1 Si"}}, "at_the_top": {"bonds_to_the_slab_Å": {"C1–Si(s)": [1.84], "C1–Mo(s)": [2.15, 2.25], "C2–Si(s)": [1.95], "C2–Mo(s)": [2.46, 2.64], "C3–Si(s)": [1.9], "C3–Mo(s)": [2.29], "C4–Mo(s)": [2.08, 2.23, 2.25], "C5–Si(s)": [1.99], "C5–Mo(s)": [2.12, 2.13, 2.37]}, "own_bonds_Å": {"C1–C2": 1.44, "C2–C3": 1.48, "C3–C4": 1.45}, "bader_charge_e": -4.54, "bader_charges_e": {"C1": -1.22, "C2": -0.66, "C3": -0.76, "C4": -0.65, "C5": -1.26}, "work_function_eV": {"clean": 4.7, "with_it": 4.79}, "d_band_centre_of_the_bonded_atoms_when_clean_eV": -0.35, "largest_move_of_a_slab_atom_Å": 0.39, "wavenumbers_cm-1": "297i 288 350 389 435 465 489 501 520 545 578 693 990 1098 1177", "structure_Å": "C1 0.00 0.00 0.49; C2 -1.42 -0.17 0.68; C3 -2.37 0.96 0.66; C4 -3.70 0.70 0.16; C5 -4.77 2.51 0.18; Mo(s) -0.20 -1.03 -1.50; Mo(s) 0.21 1.80 -0.68; Si(s) 1.79 -0.26 0.16; Mo(s) -2.28 0.39 -1.55; Si(s) -2.25 -1.86 0.18; Si(s) -2.03 2.79 0.27; Mo(s) -4.27 1.74 -1.73; Mo(s) -4.68 -0.98 -0.56; Mo(s) -6.24 3.23 -1.54; Mo(s) -3.91 4.35 -0.47; Si(s) -6.24 1.17 0.15"}}, "run_times": ["a search for a fragment's poses with the learned potential PET-MAD (77 atoms): 385 s on 16 vCPUs (Intel Xeon).", "a search for a step's saddles with the learned potential PET-MAD, 2 runs (77 atoms): 423 to 629 s each on 16 vCPUs (Intel Xeon).", "rev-vdW-DF2 search for a saddle and its ends in our DFT code, with the learned potential PET-MAD choosing the steps, 3 runs (77 atoms): 549 to 889 s each on 16 vCPUs (AMD EPYC, Intel Xeon).", "rev-vdW-DF2 relaxation of a slab in our DFT code (72 atoms): 31 s on 16 vCPUs (AMD EPYC).", "rev-vdW-DF2 single point on a slab in our DFT code, with a search for lower electronic states, 3 runs (72 to 77 atoms): 19 to 259 s each on 16 vCPUs (AMD EPYC).", "r²SCAN+rVV10 single point on a slab in our DFT code, with a search for lower electronic states, 2 runs (72 to 77 atoms): 95 to 150 s each on 16 vCPUs (AMD EPYC).", "optB88-vdW single point on a slab in our DFT code, with a search for lower electronic states, 2 runs (72 to 77 atoms): 30 to 50 s each on 16 vCPUs (AMD EPYC).", "RPBE single point on a slab in our DFT code, with a search for lower electronic states, 2 runs (72 to 77 atoms): 34 to 39 s each on 16 vCPUs (AMD EPYC, Intel Xeon).", "searches for saddles and their ends with a learned potential, and not DFT (77 atoms): 14 s on one shared H100.", "rev-vdW-DF2 force constants of an adsorbate by finite differences in our DFT code (77 atoms): 458 s on 16 vCPUs (AMD EPYC)."]}